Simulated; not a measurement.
{"formula": "ZrSiS", "space_group": "P4/nmm", "property": "the optical frequencies, with the atoms that move in each", "method": {"name": "lattice dynamics at Γ, starting from the crystal as relaxed in revTPSS", "program": "VASP 6.6.1", "run_in": "revTPSS", "as_run": ["VASP calculated the vibrations at Γ from displacements in revTPSS, for the relaxed crystal."], "in_general": "The harmonic frequencies at the zone centre of the primitive cell are calculated in the ground state's own method and magnetic order, for a metal or an insulator. They leave out the longitudinal shift, anharmonicity and the rest of the zone, so they can't show that a crystal is stable. Against 15 or more crystals' measurements, r²SCAN's and HSE06's highest frequency was typically 2 or 3% off, more if soft. Our DFT code gives the force constants, or VASP the forces on displaced atoms, from which our own scripts take them. The scripts impose the crystal's symmetry and the acoustic sum rule, and find the modes."}, "notes": ["VASP calculated the vibrations at Γ from displacements in revTPSS, for the relaxed crystal."], "values": {"lowest_optical_vibration_at_Γ_in_cm⁻¹": 134, "highest_vibration_at_Γ_without_the_longitudinal_shift_in_cm⁻¹": 355}, "structure": {"origin_choice": 2, "cell": {"a": 3.536, "c": 8.09}, "sites": [["Zr", "2c", 0.25, 0.25, 0.269], ["Si", "2a", 0.75, 0.25, 0], ["S", "2c", 0.25, 0.25, 0.6215]], "relaxed_in": "revTPSS", "starting_structure": "a measured one from the Crystallography Open Database"}, "notes_on_the_results": {"notes": ["Optical vibrations at Γ in cm⁻¹, each with the element that has the largest share of its kinetic energy: 134 (×2, 83% Zr), 198 (×2, 78% Si), 204 (81% Zr), 269 (79% S), 293 (×2, 64% S), 297 (81% S), 311 (100% Si), 326 (×2, 72% S), 348 (74% Si), 355 (×2, 82% Si).", "Each element's frequency in cm⁻¹, if one of its atoms moved in every primitive cell, all in step, with the other atoms held, as a root mean square over sites and directions: Zr 192, Si 289 and S 273. That leaves out the forces between an atom and its own copies, the nearest 3.5 Å away, so an atom that moved alone could be far faster. The root mean square of all the frequencies at Γ, with the three acoustic ones as zero, is 255 cm⁻¹."]}, "run_times": {"this_calculation": ["VASP, revTPSS forces in one displaced cell for Γ phonons, 12 runs (6 atoms, 864 k-points): 74 s to 2.5 min each on 16 vCPUs (AMD EPYC), summing to 23 min."]}}